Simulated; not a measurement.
{"series": "Interstitial Li at the dislocations of 4H-SiC", "what_changes": "the dislocation", "about": "These values are gathered from the members' own records, and the series may have further members that aren't given here. A pair of members is compared in the methods that have both. The methods disagree on it if two put it in opposite orders, each by more than any stated margin, and it's otherwise too close to tell if one is within that margin. Signs are counted likewise. A percentage is null where the mean size is within the margin. Agreement between methods doesn't show that they're right.", "quantities": [{"quantity": "the binding energy at the best place found, with the Fermi level at mid-gap unless a note says otherwise, in eV (positive for attraction)", "methods_and_checks": ["Plane-wave PAW DFT, on periodic arrays of dislocations 1 to 4 nm apart. r²SCAN relaxed the structures, and the other methods are single points. This kind of calculation missed its small check against measurements. In Si, r²SCAN binds neutral O 44% and neutral B 90% more strongly than measured, and neutral Au 53% more weakly, though measurements average over sites. A weaker check of sites, mostly against images of nitride alloys, passed with 9 of 10: in eight cases in GaN, AlN and diamond (four from one experiment) r²SCAN puts the solute on the observed side of the core, as its size alone would, and in GaN it picks the dislocation that gathers more Al, but not the one that gathers more Mg. Binding energies in other hosts, and the charge levels, are unchecked."], "members": [{"member": "basal 30° Shockley partial (C core)", "note": "Its charge is +1 at the core and +1 in the perfect crystal.", "r²SCAN": 0.54, "HSE06": 0.5, "dielectric-dependent r²SCAN hybrid": 0.51}, {"member": "basal 30° Shockley partial (Si core)", "note": "Its charge is +1 at the core and +1 in the perfect crystal.", "r²SCAN": 0.86, "HSE06": 0.84, "dielectric-dependent r²SCAN hybrid": 0.85}, {"member": "basal 90° Shockley partial (C core; double period)", "note": "Its charge is +1 at the core and +1 in the perfect crystal.", "r²SCAN": 0.87, "HSE06": 0.86, "dielectric-dependent r²SCAN hybrid": 0.88}, {"member": "basal 90° Shockley partial (C core; single period)", "note": "Its charge is +1 at the core and +1 in the perfect crystal. Its record lists doubts.", "r²SCAN": 0.85, "HSE06": 0.83, "dielectric-dependent r²SCAN hybrid": 0.85}, {"member": "basal 90° Shockley partial (Si core; double period)", "note": "Its charge is +1 at the core and +1 in the perfect crystal.", "r²SCAN": 0.55, "HSE06": 0.52, "dielectric-dependent r²SCAN hybrid": 0.53}, {"member": "basal 90° Shockley partial (Si core; single period)", "note": "Its charge is +1 at the core and +1 in the perfect crystal. Its record lists doubts.", "r²SCAN": 0.36, "HSE06": 0.33, "dielectric-dependent r²SCAN hybrid": 0.34}, {"member": "Frank partial of vacancy type (C core)", "note": "Its charge is 0 at the core and +1 in the perfect crystal. Its record lists doubts.", "r²SCAN": 1.72, "HSE06": 1.4, "dielectric-dependent r²SCAN hybrid": 1.69}, {"member": "Frank partial of vacancy type (Si core)", "note": "Its charge is +1 at the core and +1 in the perfect crystal. Its record lists doubts.", "r²SCAN": 1.43, "HSE06": 1.38, "dielectric-dependent r²SCAN hybrid": 1.41}, {"member": "threading edge (a-type) dislocation", "note": "Its charge is −1 at the core and +1 in the perfect crystal. In r²SCAN the clean cell would itself take up charge at that Fermi level, so the neutral line isn't the true reference there. Its record lists other doubts.", "r²SCAN": 3.01, "HSE06": 2.67, "dielectric-dependent r²SCAN hybrid": 2.92}], "agreement": {"margin": 0.03, "all methods": {"on_each_member's_sign": {"agree": 9, "disagree": 0}, "on_each_pair's_order": {"agree": 31, "disagree": 0, "too_close_to_tell": 5}}, "HSE06 against r²SCAN": {"on_each_member's_sign": {"agree": 9, "disagree": 0}, "on_each_pair's_order": {"agree": 31, "disagree": 0, "too_close_to_tell": 5}, "mean_difference": -0.0956, "mean_absolute_difference_as_percent_of_the_mean_size": 8.4, "mean_absolute_difference_in_changes_between_members_as_percent_of_their_mean_size": 14.4}, "dielectric-dependent r²SCAN hybrid against r²SCAN": {"on_each_member's_sign": {"agree": 9, "disagree": 0}, "on_each_pair's_order": {"agree": 32, "disagree": 0, "too_close_to_tell": 4}, "mean_difference": -0.0233, "mean_absolute_difference_as_percent_of_the_mean_size": 2.3, "mean_absolute_difference_in_changes_between_members_as_percent_of_their_mean_size": 3.3}}}]}